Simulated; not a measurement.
{"formula": "Fr2TlEuF6", "space_group": "Fm-3m", "property": "refractive index and optical absorption", "method": {"name": "r²SCAN by independent particles, moved to HSE06's gap, without excitons, local fields, phonons or spin–orbit coupling", "program": "dft", "known_error": "We have no test on magnets, and in our tests on 54 other crystals with direct gaps over 1.2 eV, it missed the refractive index measured below the gap by 3% on average."}, "notes": ["Spin–orbit coupling, which is left out, splits a partly filled f shell, and may change the gap and this spectrum markedly.", "The onsets share the error of HSE06's gap. We have no test on trivalent europium, whose empty 4f level may set the gap, and in our tests on three chalcogenides of divalent europium, whose gaps start from 4f levels, HSE06 was 1 to 1.5 eV narrower than the measured gap.", "The remaining notes are on the crystal's structure and ground state.", "Nearly all the compounds of Fr from which the hull is built are copies of like elements' compounds, so a missing competing phase is likelier than usual.", "r²SCAN puts Eu's filled 4f levels too high, which narrows the gap of a compound of divalent Eu or closes it, and its volume can be 5% too small. It also binds trivalent Eu too weakly, by about 0.6 eV for each Eu atom beyond its usual error, in our test against measurement.", "Beside the open 4f shell of trivalent Ce, Eu or Yb, the gap in r²SCAN usually opens at the 4f levels, and was 4 to 8 times too narrow in our tests on five oxides.", "r²SCAN can choose the wrong magnetic order, or give one to a crystal that really has none."], "caution": "Some of these results are doubtful; see the notes after them.", "structure": {"cell": {"a": 9.778}, "sites": [["Fr", "8c", 0.25, 0.25, 0.25], ["Tl", "4a", 0, 0, 0], ["Eu", "4b", 0.5, 0.5, 0.5], ["F", "24e", 0.2725, 0, 0]], "relaxed_in": "r²SCAN", "starting_structure": "a guess, made by putting other elements into another crystal's structure, with its cell estimated from like compounds, by learned potentials and a fit to DFT's volumes"}, "values": {"refractive_index_at_long_wavelengths": 1.59, "electronic_permittivity": 2.54, "refractive_index_at_589_nm": 1.62, "abbe_number": 22, "onset_of_direct_absorption_at_1_per_μm_eV": 3.23, "onset_above_band_gap_eV": 0.07, "onset_of_direct_absorption_at_10_per_μm_eV": 3.39, "direct_absorption_at_589_nm_per_μm": 0, "efficiency_of_an_ideal_solar_cell_0.5_μm_thick_by_direct_absorption_percent": 2.4}, "ground_state": {"method": "r²SCAN", "program": "dft", "energy_above_hull_meV_per_atom": 0, "magnetic_order": "antiferromagnetic", "kind_of_order_is_decided_in_this_method": false}, "notes_on_the_results": {"notes": ["Every transition is moved up by 2.52 eV, which makes the least direct gap 3.19 eV, as in HSE06. The band gap in HSE06 is 3.15 eV, and without phonons nothing is absorbed between the two.", "The transition across r²SCAN's least direct gap is forbidden or nearly so: its Kane energy 2|p|²/m is under 0.01 eV. No transition at that point up to 3.0 eV higher has a mean Kane energy of 1 eV.", "Some polarisation reaches 1 per μm at 3.21 eV, and at 3.34 eV all of them do, a spread of 0.12 eV.", "Up to 10 eV, the mean ε₂, smoothed by 0.1 eV, has peaks of 0.70 at 3.4 eV, 1.3 at 3.9 eV, 0.16 at 7.1 eV and 2.0 at 8.8 eV.", "Sunlight (AM1.5G) offers 1.2 mA/cm² above the band gap of 3.15 eV, of which a film 500 nm thick on a mirror, with no reflection at its front, absorbs 0.9. With only the radiative loss of a perfect absorber with that gap, a film's efficiency would be 2.4%. That is as uncertain as the absorption near the edge.", "The shift exceeds the gap that it corrects, so the strength of the absorption near the edge is uncertain. Where that absorption is strong, the index is uncertain too, even at long wavelengths. In a magnet one shift for all transitions is crude, and those within an ion's own shell, which colour many such crystals, are missing. Its magnetic order, with its orbitals, has less symmetry than the given structure, and so adds to any difference between polarisations. Domains, or warmth, would average that part out. With Tl, spin–orbit coupling could lower the edge by anything from almost nothing to about 1.2 eV, and no value from this spectrum is corrected for that. If p, d or f levels of Tl form a band edge, spin–orbit coupling mixes them, which can brighten a weak or forbidden transition, though not one that parity forbids, and can shrink the spread between polarisations. r²SCAN misplaces the f levels of Eu, so the transitions from or to them are unreliable.", "The order of its spins splits polarisations that the given structure makes alike, so the spread of the onsets is unsure, and the birefringence may owe something to that order.", "The remaining notes are on the crystal's structure and ground state.", "Its Eu has a moment of about 6 μB, which marks it as trivalent, or nearly so. The real trivalent ion has no moment in its ground state, since its orbital moment, which is left out here, cancels its spin. r²SCAN also puts its one empty majority-spin 4f level at or just above the Fermi level, which closes any real gap or makes it far too narrow.", "The magnetic order is undecided, since the lowest states are too close to rank with confidence.", "A distortion to a lower symmetry shifts atoms by up to 0.06 Å, which is averaged out in the structure that is given."]}, "run_times": {"this_property": ["HSE06 single point with band energies (20 atoms, 8 k-points, bands at 4 k-points, spin-polarised): 32 s on 32 vCPUs (AMD EPYC).", "r²SCAN single point with independent-particle optics, 2 runs (20 atoms, 96 k-points, spin-polarised): 4.3 min (1 k-point for the optics, 54 empty bands) and 22 min (111 empty bands, k·p interpolation between the k-points) on 16 vCPUs (Intel Xeon).", "Together these used 7.3 vCPU-hours."]}}